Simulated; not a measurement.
{"material": "amorphous SiO₂/largely crystalline HfO₂ with an oxide layer of 75% Ge and 25% B", "family": "dipole layers between amorphous silica and largely crystalline hafnia", "design": {"dopant": "Ge", "codopant": "B", "share": 25}, "added_cations_1e14_per_cm2": {"B": 1.81, "Ge": 5.44}, "method": "Learned potentials made this structure. NEP89 quenched the two films, and PET-MAD relaxed them, and then, with every mass set to 25 u, melted the middle of the stack at 5000 K, held it at 3200 K for 4.5 ps, cooled it to 1400 K in 9 ps and then to 100 K, and relaxed it. r²SCAN at 500 eV (PAW, Γ point, dipole correction) then relaxed it for up to 12 steps, towards 0.12 eV/Å. Atoms tagged 0 stayed where the potentials put them, and those tagged 2 moved as one body. The undoped stacks' and crystalline oxides' values were calculated beforehand in the DFT code, with the same PAW files. A threshold shift is the vacuum step of a blank, which is the same stack with a layer of HfO₂, less this stack's.", "check_against_measurements": "This method missed its check: for six elements, differences between mean shifts were 0.32 V off, where 0.25 was allowed and predicting no change gives 0.44. That supports a large change's direction, and not its size. The other quantities are unchecked. No measured shift was compared for B. No measured shift was compared for Ge.", "limits": "There is no silicon channel, gate metal or fixed charge, and the layer was put at the interface by hand. The potentials have no explicit long-range electrostatics. PET-MAD's energies favour large dipoles more than r²SCAN's do, so it probably exaggerates differences between layers. The slab's free faces can set its gap. The melt's height is fixed by an assumed volume for each oxide, which the added thickness mostly repeats.", "note": "This is one small glass. Its step scatters from glass to glass by 0.6 to 1.2 V, depending on the layer, so only the mean of many is a prediction. A state's shares are as the DFT code divides it among the atoms, and another division would give other shares.", "zero_of_the_shifts": "The blank only adds HfO₂ to HfO₂, which should shift nothing, yet its vacuum step lies 0.26 ± 0.05 V from that of the stack with no layer, for an unknown cause. So the zero of these shifts is unsure by about that much, and those from the blank were mostly more negative than the measured ones. This layer's mean shift is negative from the blank and positive from the stack with no layer, so the calculation doesn't show which way it moves a threshold.", "threshold_shift_of_all_cells_V": {"mean": -0.161, "standard_error": 0.087, "cells": 124, "mean_from_the_stack_with_no_layer": 0.099}, "r2SCAN": {"vacuum_step_hafnia_less_silica_eV": -2.151, "slab_gap_eV": 3.68, "highest_filled_state_shares": {"O": 0.96, "Si": 0.02, "Hf": 0.01, "Ge": 0.02, "B": 0.0}, "lowest_empty_state_shares": {"O": 0.46, "Si": 0.01, "Hf": 0.38, "Ge": 0.15, "B": 0.0}, "threshold_shift_V": 0.756, "largest_force_left_eV_per_angstrom": 0.04, "dopants": {"B": {"effective_coordination_number": 2.97, "oxygen_bond_angstrom": 1.366, "share_of_its_oxygens_on_Si": 0.33, "share_of_its_oxygens_on_Hf": 0.5}, "Ge": {"effective_coordination_number": 4.47, "oxygen_bond_angstrom": 1.806, "share_of_its_oxygens_on_Si": 0.33, "share_of_its_oxygens_on_Hf": 0.67}}, "Si_O_Si_bridges": 41, "oxygens_on_one_Si": 14, "O_O_bonds": 0}, "structure_from_the_learned_potentials": {"cell_angstrom": [10.5, 10.5, 29.0], "elements": "O O Si O Si O O O O O Si Si O O O O O O O Si O O Si O O O O O Si O O O O Si O Si O Si O O Si O O O Si O O O Si O Si Si Si Si Si O O O O O O O O O Si Si Si Si O Si O Si O O O Hf O O O O O O O Hf Hf O O O O O Hf Hf O O O O O O Hf Hf O O Hf O Hf O O Hf Hf O Hf Hf O O Hf O Hf O O Hf O O O O O O Hf O Hf O O Hf O O O Hf O Hf Hf O O Hf Hf O O O O Ge O O O O O B Ge Ge Ge O Ge O O B O O O Ge O", "tags": "11101100100001111100010011001010101110101001101101000000001100000111111121221212111222211121221111211111122112211222122221212222112211121122211211111111111111111111111", "positions_angstrom": [[1.455, 3.542, 12.236], [10.04, 4.076, 8.925], [2.327, 0.414, 9.514], [2.556, 7.418, 8.713], [1.617, 1.886, 12.125], [6.023, 2.114, 13.38], [2.048, 0.667, 7.886], [3.734, 3.728, 5.952], [1.497, 9.579, 9.835], [0.396, 8.59, 7.668], [4.088, 7.032, 8.362], [5.14, 9.681, 6.833], [4.251, 5.845, 7.275], [0.332, 1.028, 12.722], [3.866, 0.045, 9.979], [2.246, 6.481, 14.291], [0.127, 7.481, 9.972], [0.788, 6.354, 12.137], [7.866, 5.01, 7.563], [4.957, 4.532, 6.637], [5.914, 10.472, 8.035], [8.31, 10.426, 9.256], [1.022, 4.642, 8.526], [4.654, 8.32, 7.573], [4.048, 4.711, 14.844], [6.165, 9.108, 10.158], [7.579, 8.41, 7.864], [7.849, 2.363, 8.303], [6.157, 10.106, 16.647], [9.134, 9.117, 5.791], [9.994, 10.407, 17.704], [1.551, 3.405, 7.614], [6.352, 6.768, 11.692], [1.189, 8.236, 9.016], [4.141, 2.302, 15.775], [10.24, 7.496, 11.552], [4.105, 8.274, 11.43], [7.139, 3.821, 8.383], [4.744, 6.448, 9.718], [9.204, 5.132, 5.42], [0.874, 4.857, 11.48], [6.347, 9.361, 5.758], [3.873, 10.435, 6.16], [1.648, 4.97, 9.99], [4.825, 9.643, 10.941], [7.524, 7.031, 5.677], [3.957, 5.807, 12.307], [9.204, 2.183, 10.495], [2.306, 0.413, 6.302], [1.792, 1.588, 10.497], [7.704, 5.474, 6.015], [7.001, 9.549, 8.858], [0.225, 5.644, 5.808], [2.143, 3.384, 6.072], [7.676, 8.526, 6.238], [5.615, 3.677, 7.854], [6.231, 4.824, 5.608], [2.024, 1.841, 5.569], [7.557, 4.229, 9.929], [6.712, 1.487, 10.612], [0.423, 7.21, 5.352], [0.58, 5.734, 7.402], [1.295, 9.807, 5.637], [1.266, 4.502, 5.243], [0.193, 8.676, 6.077], [4.802, 6.801, 11.31], [9.124, 3.792, 10.197], [8.03, 1.459, 9.655], [9.765, 4.567, 11.427], [3.797, 5.976, 13.923], [2.918, 1.486, 12.956], [9.823, 10.282, 13.038], [9.27, 6.938, 21.922], [6.031, 0.253, 15.237], [7.52, 9.691, 23.696], [5.773, 8.402, 23.316], [4.082, 5.541, 20.075], [2.274, 4.418, 21.732], [0.664, 8.353, 19.746], [4.024, 2.008, 23.754], [5.478, 2.923, 17.948], [5.346, 10.373, 12.311], [2.693, 2.35, 18.305], [9.276, 3.159, 23.32], [0.522, 0.574, 22.221], [5.778, 4.41, 21.735], [0.526, 2.008, 23.749], [2.179, 10.366, 17.981], [0.511, 7.526, 16.557], [4.189, 3.023, 20.084], [9.271, 8.403, 23.314], [7.566, 6.742, 18.293], [4.017, 9.692, 23.69], [7.521, 7.25, 23.742], [4.027, 0.366, 20.035], [8.299, 0.19, 12.58], [3.701, 4.713, 17.616], [9.193, 5.409, 18.15], [7.522, 5.819, 22.216], [9.356, 9.72, 19.578], [4.056, 8.219, 19.208], [0.393, 5.482, 20.158], [5.83, 9.61, 19.672], [0.471, 0.434, 20.047], [2.386, 9.391, 19.598], [4.019, 7.252, 23.742], [4.022, 4.447, 23.688], [2.448, 4.147, 19.478], [9.326, 8.976, 16.349], [0.518, 9.693, 23.686], [4.02, 5.821, 22.216], [7.917, 5.354, 15.226], [5.459, 8.611, 16.704], [7.526, 2.006, 23.757], [4.022, 0.574, 22.228], [0.524, 4.449, 23.683], [5.883, 4.207, 19.595], [5.776, 9.661, 21.737], [2.273, 6.94, 21.918], [5.776, 3.156, 23.322], [2.275, 1.688, 21.934], [2.201, 6.223, 18.67], [5.772, 6.934, 21.926], [7.54, 5.573, 20.071], [2.269, 9.664, 21.732], [9.274, 4.413, 21.732], [2.275, 3.16, 23.318], [5.775, 1.685, 21.94], [0.858, 1.428, 18.091], [6.41, 4.439, 16.033], [9.273, 1.689, 21.936], [7.524, 0.571, 22.229], [0.508, 3.092, 19.336], [7.7, 5.871, 13.396], [7.562, 3.074, 19.633], [2.271, 8.404, 23.311], [3.268, 7.231, 16.645], [4.417, 1.1, 14.24], [0.521, 5.823, 22.21], [7.526, 4.447, 23.69], [9.266, 9.664, 21.735], [9.23, 4.074, 19.708], [0.281, 6.736, 18.593], [0.522, 7.253, 23.738], [8.662, 7.141, 11.637], [5.719, 6.001, 18.215], [5.401, 0.323, 17.989], [1.76, 6.423, 15.946], [6.998, 8.124, 19.552], [10.381, 8.952, 12.253], [1.154, 4.884, 16.573], [9.712, 9.812, 14.62], [9.612, 4.383, 15.408], [7.578, 6.576, 12.238], [4.733, 3.858, 16.32], [3.978, 6.495, 18.421], [4.196, 8.376, 15.508], [8.103, 7.099, 16.217], [4.322, 1.758, 18.714], [4.786, 7.227, 14.329], [0.284, 2.676, 16.619], [0.155, 3.94, 16.158], [3.503, 9.799, 14.894], [9.19, 8.055, 18.375], [7.568, 0.163, 20.066], [6.768, 1.01, 12.31], [7.654, 9.79, 17.098]]}, "structure_after_r2SCAN": {"cell_angstrom": [10.5, 10.5, 29.0], "elements": "O O Si O Si O O O O O Si Si O O O O O O O Si O O Si O O O O O Si O O O O Si O Si O Si O O Si O O O Si O O O Si O Si Si Si Si Si O O O O O O O O O Si Si Si Si O Si O Si O O O Hf O O O O O O O Hf Hf O O O O O Hf Hf O O O O O O Hf Hf O O Hf O Hf O O Hf Hf O Hf Hf O O Hf O Hf O O Hf O O O O O O Hf O Hf O O Hf O O O Hf O Hf Hf O O Hf Hf O O O O Ge O O O O O B Ge Ge Ge O Ge O O B O O O Ge O", "tags": "11101100100001111100010011001010101110101001101101000000001100000111111121221212111222211121221111211111122112211222122221212222112211121122211211111111111111111111111", "positions_angstrom": [[1.523, 3.599, 12.219], [10.048, 4.073, 8.935], [2.362, 0.414, 9.504], [2.556, 7.418, 8.713], [1.725, 1.959, 12.094], [6.131, 2.233, 13.249], [2.048, 0.667, 7.886], [3.734, 3.728, 5.952], [1.523, 9.584, 9.829], [0.396, 8.59, 7.668], [4.088, 7.032, 8.362], [5.14, 9.681, 6.833], [4.251, 5.845, 7.275], [0.437, 1.105, 12.668], [3.897, 0.038, 9.984], [2.497, 6.618, 14.211], [0.155, 7.466, 9.972], [0.814, 6.377, 12.161], [7.866, 5.01, 7.563], [4.957, 4.532, 6.637], [5.914, 10.472, 8.035], [8.332, 10.42, 9.226], [1.022, 4.642, 8.526], [4.654, 8.32, 7.573], [4.325, 4.881, 14.839], [6.204, 9.119, 10.176], [7.579, 8.41, 7.864], [7.849, 2.363, 8.303], [6.459, 10.264, 16.494], [9.134, 9.117, 5.791], [10.33, 10.59, 17.594], [1.551, 3.405, 7.614], [6.453, 6.797, 11.646], [1.189, 8.236, 9.016], [4.413, 2.462, 15.724], [10.313, 7.547, 11.55], [4.178, 8.289, 11.444], [7.139, 3.821, 8.383], [4.808, 6.479, 9.691], [9.204, 5.132, 5.42], [0.895, 4.89, 11.471], [6.347, 9.361, 5.758], [3.873, 10.435, 6.16], [1.652, 5.001, 9.981], [4.871, 9.67, 10.952], [7.524, 7.031, 5.677], [4.111, 5.812, 12.261], [9.209, 2.19, 10.494], [2.306, 0.413, 6.302], [1.883, 1.619, 10.481], [7.704, 5.474, 6.015], [7.001, 9.549, 8.858], [0.225, 5.644, 5.808], [2.143, 3.384, 6.072], [7.676, 8.526, 6.238], [5.615, 3.677, 7.854], [6.231, 4.824, 5.608], [2.024, 1.841, 5.569], [7.566, 4.232, 9.929], [6.736, 1.461, 10.567], [0.423, 7.21, 5.352], [0.58, 5.734, 7.402], [1.295, 9.807, 5.637], [1.266, 4.502, 5.243], [0.193, 8.676, 6.077], [4.907, 6.836, 11.268], [9.129, 3.801, 10.205], [8.063, 1.45, 9.628], [9.788, 4.577, 11.432], [4.036, 6.09, 13.855], [3.023, 1.6, 12.956], [9.937, 10.36, 12.955], [9.665, 7.13, 21.801], [6.274, 0.413, 15.094], [7.916, 9.882, 23.575], [6.168, 8.594, 23.195], [4.453, 5.742, 19.974], [2.67, 4.61, 21.611], [1.044, 8.558, 19.626], [4.419, 2.2, 23.634], [5.852, 3.068, 17.842], [5.425, 10.413, 12.31], [3.048, 2.505, 18.222], [9.672, 3.351, 23.199], [0.917, 0.766, 22.101], [6.173, 4.602, 21.614], [0.921, 2.2, 23.628], [2.533, 10.534, 17.846], [0.845, 7.689, 16.479], [4.566, 3.205, 19.972], [9.666, 8.594, 23.194], [7.911, 6.922, 18.183], [4.413, 9.884, 23.569], [7.917, 7.442, 23.622], [4.408, 0.554, 19.923], [8.392, 0.228, 12.541], [4.075, 4.857, 17.586], [9.551, 5.593, 18.03], [7.917, 6.011, 22.095], [9.769, 9.915, 19.465], [4.414, 8.405, 19.079], [0.753, 5.663, 20.047], [6.24, 9.822, 19.544], [0.873, 0.636, 19.926], [2.772, 9.591, 19.471], [4.414, 7.444, 23.621], [4.417, 4.639, 23.567], [2.822, 4.319, 19.345], [9.63, 9.117, 16.27], [0.913, 9.885, 23.566], [4.416, 6.013, 22.095], [8.257, 5.485, 15.15], [5.792, 8.757, 16.536], [7.921, 2.198, 23.636], [4.418, 0.766, 22.107], [0.919, 4.641, 23.562], [6.242, 4.389, 19.473], [6.171, 9.852, 21.616], [2.668, 7.132, 21.797], [6.172, 3.348, 23.202], [2.67, 1.88, 21.813], [2.553, 6.415, 18.567], [6.167, 7.126, 21.805], [7.921, 5.766, 19.956], [2.665, 9.856, 21.611], [9.67, 4.605, 21.612], [2.67, 3.352, 23.197], [6.17, 1.877, 21.82], [1.219, 1.602, 17.936], [6.75, 4.59, 15.97], [9.668, 1.88, 21.815], [7.919, 0.763, 22.108], [0.858, 3.279, 19.171], [7.828, 5.922, 13.354], [7.922, 3.273, 19.532], [2.666, 8.596, 23.19], [3.608, 7.367, 16.548], [4.573, 1.242, 14.182], [0.916, 6.015, 22.089], [7.922, 4.638, 23.57], [9.661, 9.855, 21.615], [9.598, 4.264, 19.583], [0.632, 6.927, 18.5], [0.918, 7.445, 23.617], [8.733, 7.256, 11.638], [6.067, 6.2, 18.093], [5.72, 0.475, 17.849], [2.086, 6.573, 15.88], [7.318, 8.292, 19.441], [10.497, 9.014, 12.212], [1.509, 5.027, 16.501], [9.899, 9.927, 14.542], [9.995, 4.57, 15.271], [7.669, 6.642, 12.207], [5.067, 4.005, 16.251], [4.33, 6.687, 18.322], [4.497, 8.511, 15.383], [8.442, 7.252, 16.117], [4.685, 1.925, 18.597], [5.027, 7.364, 14.18], [0.657, 2.82, 16.446], [0.525, 4.099, 16.024], [3.728, 9.929, 14.851], [9.527, 8.234, 18.309], [7.967, 0.351, 19.944], [6.858, 1.04, 12.263], [7.952, 9.95, 16.974]]}, "run_times": ["melt and quench of 2 cells with the learned potential PET-MAD, 64 runs (167 atoms): 2,628 to 5,734 s each on 4 vCPUs (AMD EPYC, Intel Xeon).", "r²SCAN relaxation, 127 runs (167 atoms): 89 to 947 s each on 16 vCPUs (AMD EPYC, Intel Xeon).", "HSE06 single point, 4 runs (167 atoms): 550 to 1,149 s each on 16 vCPUs (AMD EPYC, Intel Xeon)."]}